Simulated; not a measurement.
{"formula": "Ce8Sb2S15", "space_group": "I4_1cd", "property": "a calculation that gave no result", "of": "relaxed structure and ground state", "method": {"name": "LAK", "program": "VASP 6.6.1", "in_general": "The crystal is relaxed with density functional theory in VASP, a plane-wave PAW code, using LAK, a meta-GGA functional, with spin. DFT starts from a learned potential's guess (PET-MAD or PET-OMat) where that lies near the starting structure, and from the starting structure too where the guess goes far. A few collinear magnetic orders are tried wherever a moment survives, and the relaxation keeps the starting symmetry unless such an order lowers it. All this is at 0 K, for perfectly ordered crystals, without zero-point energy, spin–orbit coupling, a Hubbard U or long-range dispersion forces. VASP gives the energies, forces and stresses, and our own optimiser moves the atoms and the cell, with the stress corrected for the finite cutoff."}, "notes": ["Its times may leave out other runs that it had begun."], "structure": {"relaxed_in": null, "starting_structure": "a measured one from the Crystallography Open Database", "before_relaxation": {"space_group": "I4_1cd", "cell": {"a": 15.787, "c": 19.799}, "sites": [["Ce", "16b", 0.0189, 0.1498, 0], ["Ce", "16b", 0.0196, 0.3455, 0.8804], ["Ce", "16b", 0.1383, 0.2067, 0.248], ["Ce", "16b", 0.1424, 0.3506, 0.0671], ["Sb", "16b", 0.1028, 0.2844, 0.6651], ["S", "8a", 0, 0, 0.0689], ["S", "16b", 0.0235, 0.1714, 0.3612], ["S", "16b", 0.0267, 0.3267, 0.5164], ["S", "16b", 0.0367, 0.3487, 0.1914], ["S", "16b", 0.038, 0.1475, 0.6945], ["S", "16b", 0.1569, 0.1666, 0.1011], ["S", "16b", 0.1589, 0.2464, 0.9411], ["S", "16b", 0.1606, 0.3267, 0.7778]]}}, "notes_on_the_results": {"notes": ["It was stopped before it finished."]}, "run_times": {"this_calculation": ["The learned potential PET-MAD, first guess at the structure, which DFT may not use (100 atoms): 19 s on 4 vCPUs (AMD EPYC).", "VASP, LAK single point, unfinished (100 atoms, 4 k-points, spin-polarised, light settings): 6.0 h on 16 vCPUs (AMD EPYC).", "Together these used 96 vCPU-hours."]}}